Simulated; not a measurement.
{"formula": "CuAlS2", "space_group": "I-42d", "property": "a calculation that gave no result", "of": {"calculation": "a search for hops corrected by DFT", "settings": {"ion": "Cu", "by": "interstitial", "directions": 1}}, "method": {"name": "a search for hops corrected by DFT, for the crystal as relaxed in r²SCAN", "program": "UPET 0.3.1, and the DFT code"}, "notes": ["The remaining notes are on the crystal's structure and ground state.", "r²SCAN puts Cu's and Ag's filled d levels too high, so such a compound's gap is typically 0.6 to 1.1 eV too narrow, and can close."], "structure": {"cell": {"a": 5.294, "c": 10.478}, "sites": [["Cu", "4a", 0, 0, 0], ["Al", "4b", 0, 0, 0.5], ["S", "8d", 0.2568, 0.25, 0.125]], "relaxed_in": "r²SCAN", "starting_structure": "a measured one from the Crystallography Open Database"}, "ground_state": {"method": "r²SCAN", "program": "dft", "energy_above_hull_meV_per_atom": 0, "magnetic_order": "none"}, "notes_on_the_results": {"notes": ["No barrier is given for interstitial Cu, since one candidate hop's saddle wasn't reached or wasn't sought, and the learned potential's rough energy halfway along it leaves open that this hop gives a lower path. The search ran in the learned potential PET-MAD, in a supercell of 64 atoms that repeats every 10.6 Å, with the crystal's lattice held. The interstitial is made by adding Cu⁺, against a uniform background charge. As the potential relaxes it, without DFT, the interstitial can rest in several forms. Form A is at (0.00, 0.00, 0.75), with 4 S at 2.35 Å and 3 Al at 2.73 to 2.76 Å. Form B, which is 0.18 eV higher, is at (0.16, 0.03, 0.78), with 2 S at 2.15 to 2.19 Å, 1 more S at 2.71 Å and 3 Al at 2.79 to 3.13 Å. Form C, which is 0.20 eV higher, is a pair of Cu atoms 2.35 Å apart that share one Cu site. Form D, which is 0.21 eV higher, is a pair of Cu atoms 2.39 Å apart that share one Cu site. In r²SCAN, with the potential's correction for the cell's size, form A is the lowest, and form D is 0.19 eV higher. Energies are counted from the interstitial's lowest form, and the potential's values, with the same correction for the cell's size, are in brackets. Those, and the lengths of the hops, come from structures that the potential relaxed and DFT didn't. The interstitial's hop calculated in r²SCAN is one from form A to form D, in which 2 atoms move together, by 1.49 and 1.22 Å, with its saddle at 0.21 eV (0.21). For the lowest interstitial, the form that is 0.19 eV higher and the saddle at 0.21 eV, DFT's energy is that of a structure which the potential relaxed and DFT didn't. The potential's own energies, on structures that it relaxed and DFT didn't, give 0.21 eV. Taken as they stand, DFT's give a path along a, or along a like direction in a separate row at 0.21 eV, which includes −0.02 eV for the cell's size, from structures that the potential relaxed and DFT didn't. That figure fails a check, so it may be far off, and doesn't count as a value. In the supercell the potential has 0.22 eV for the saddle that limits its own easiest path, and on the same structures, with no atom moved, a second potential, PET-OMat, has 0.17 eV."]}, "run_times": {"this_calculation": ["The learned potential PET-MAD, relaxations and nudged elastic bands for an interstitial's hops (65 atoms, at least 15 paths, minima and saddles relaxed again with 321 atoms): 13 min on 16 vCPUs (Intel Xeon).", "The learned potential PET-MAD, finite-difference Hessian to precondition DFT's steps, 3 runs (65 atoms): 39 to 40 s each on 4 vCPUs (Intel Xeon), summing to 2.0 min.", "r²SCAN single point, 3 runs (65 atoms, 1 k-point, charged cell): 24 s each on 4 vCPUs (AMD EPYC), summing to 72 s.", "Together these used 3.6 vCPU-hours."]}}